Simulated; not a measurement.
{"material": "amorphous Ga₀.₈Ba₀.₂O₁.₄ on InAs", "family": "amorphous insulators on silicon, germanium and other cubic channels", "design": {"channel": "InAs", "host": "Ga", "guest": "Ba", "share": 0.2, "nitrogen": 0}, "what": "one periodic stack of amorphous Ga₀.₈Ba₀.₂O₁.₄ and InAs(001), with two interfaces", "formula": "Ba14Ga56In48As40O110", "method": "A stack is periodic, with two abrupt interfaces on InAs(001), and has no native oxide, interlayer, hydrogen or fixed charge. Both of the channel's faces end in In. The insulator has just enough extra anions to take the electrons of the faces' cut bonds. The insulator was melted and quenched between the faces by the learned potential PET-MAD, with every mass set to 25 u, under restraints that keep the channel whole, its back bonds free of anions, the anions apart and the film unpolarised. Then r²SCAN relaxed it for up to about eight steps at one k-point, with the channel's inner planes held, and lined up the two sides by the potentials at their atoms. The insulator's edges are medians over 6 cells of the glass alone, which PET-MAD quenched and r²SCAN relaxed. They are from PBE0 with 1/ε∞ of exact exchange, in one snapshot of PET-MAD's zero-point and 300 K vibrations. The channel's edges are HSE06's at r²SCAN's lattice, with the valence edge raised as spin–orbit coupling raises r²SCAN's. The code is our DFT code, but for the channel's lattice and spin–orbit shift and the glass's ε∞, which are VASP's.", "check_against_measurements": {"summary": "This method failed its check, against internal photoemission from one group on 12 channels and photoemission from seven groups on silicon. Between channels, a change in the insulator's conduction edge over the channel's valence edge was 0.68 eV off (root mean square), where 0.5 was allowed and predicting no change gives 0.70. A change of insulator was 0.69 eV off for electrons, against 0.64, and 0.87 for holes, against 0.92. Without silica, both were about twice as far off as predicting no change. Against internal photoemission, the conduction edges of insulators other than silica lay 0.5 eV too low on silicon, on average, and 0.5 eV too high on germanium. Barriers for holes were 0.7 eV too high on average, and Al₂O₃'s and HfO₂'s on silicon 0.9 to 2.3 eV too high. Nine of the alloy channels weren't compared, SiGe among them. The channel's gap, which the barrier for electrons subtracts, is unchecked, as are the density, the permittivity and the bonds.", "properties": {}}, "caveats": ["The potential feels no long-range field, and it sets where the ions near the interface end up, and so the interface's dipole. Melting eight pairs again in r²SCAN moved their mean barriers by up to 0.7 eV, and the standard errors leave that out.", "A stack has a gap if r²SCAN gives it over 0.3 eV at its one k-point. The others are averaged in, and the mean is unsound if they are the majority.", "By our own rule, a cell is partly crystallised if its cations' strongest Bragg peak is over half a perfect crystal's. Glassy ones have 0.15 to 0.4 of it, and some lie between.", "The hybrid's gaps of these glasses can miss those of real films by about 2 eV either way. Silica's is 9.9 eV against a measured 8.9 (Afanas'ev and Stesmans, 2000)."], "this_stack": {"electron_barrier_ev": 2.346, "hole_barrier_ev": 2.699, "r2scan_gap_at_one_k_point_ev": 1.254}, "mean_of_all_stacks": {"electron_barrier_ev": 1.84, "hole_barrier_ev": 3.207, "percent_with_a_gap": 100.0}, "partly_crystallised": false, "strongest_bragg_peak_of_the_cations": 0.181, "mean_atom_of_the_channel_faces": {"bonds_to_insulator_anions": 2.312, "bonds_to_insulator_cations": 0.312, "bonds_along_the_face": 0.0, "share_with_under_four_bonds": 0.062}, "largest_force_left_ev_angstrom": 0.531, "quench_ps": 14.4, "structure_from_learned_potential": {"lattice_angstrom": [[12.219, 0.0, 0.0], [0.0, 12.219, 0.0], [0.0, 0.0, 34.859]], "sites_fractional": [["In", 0.0169, 0.0205, 0.4365], ["In", 0.2461, 0.2251, 0.4431], ["In", 0.039, 0.5113, 0.4365], ["In", 0.2571, 0.7544, 0.4399], ["In", 0.5467, 0.0401, 0.4305], ["In", 0.7487, 0.2559, 0.4239], ["In", 0.5202, 0.5326, 0.4541], ["In", 0.767, 0.7329, 0.4359], ["As", 0.1473, 0.3714, 0.3969], ["As", 0.3836, 0.1332, 0.3932], ["As", 0.1332, 0.8808, 0.396], ["As", 0.3914, 0.6309, 0.399], ["As", 0.62, 0.4, 0.3937], ["As", 0.889, 0.1298, 0.3897], ["As", 0.642, 0.8743, 0.3962], ["As", 0.8944, 0.6196, 0.3909], ["In", 0.011, 0.2606, 0.3494], ["In", 0.2566, 0.0052, 0.3504], ["In", 0.007, 0.7578, 0.3498], ["In", 0.264, 0.5091, 0.3519], ["In", 0.508, 0.2636, 0.3502], ["In", 0.7572, 0.003, 0.3496], ["In", 0.5059, 0.7549, 0.3516], ["In", 0.7544, 0.5038, 0.3491], ["As", 0.125, 0.125, 0.3067], ["As", 0.375, 0.375, 0.3067], ["As", 0.125, 0.625, 0.3067], ["As", 0.375, 0.875, 0.3067], ["As", 0.625, 0.125, 0.3067], ["As", 0.875, 0.375, 0.3067], ["As", 0.625, 0.625, 0.3067], ["As", 0.875, 0.875, 0.3067], ["In", 0.0, 0.0, 0.2629], ["In", 0.25, 0.25, 0.2629], ["In", 0.0, 0.5, 0.2629], ["In", 0.25, 0.75, 0.2629], ["In", 0.5, 0.0, 0.2629], ["In", 0.75, 0.25, 0.2629], ["In", 0.5, 0.5, 0.2629], ["In", 0.75, 0.75, 0.2629], ["As", 0.125, 0.375, 0.2191], ["As", 0.375, 0.125, 0.2191], ["As", 0.125, 0.875, 0.2191], ["As", 0.375, 0.625, 0.2191], ["As", 0.625, 0.375, 0.2191], ["As", 0.875, 0.125, 0.2191], ["As", 0.625, 0.875, 0.2191], ["As", 0.875, 0.625, 0.2191], ["In", 0.0, 0.25, 0.1753], ["In", 0.25, 0.0, 0.1753], ["In", 0.0, 0.75, 0.1753], ["In", 0.25, 0.5, 0.1753], ["In", 0.5, 0.25, 0.1753], ["In", 0.75, 0.0, 0.1753], ["In", 0.5, 0.75, 0.1753], ["In", 0.75, 0.5, 0.1753], ["As", 0.125, 0.125, 0.1314], ["As", 0.375, 0.375, 0.1314], ["As", 0.125, 0.625, 0.1314], ["As", 0.375, 0.875, 0.1314], ["As", 0.625, 0.125, 0.1314], ["As", 0.875, 0.375, 0.1314], ["As", 0.625, 0.625, 0.1314], ["As", 0.875, 0.875, 0.1314], ["In", 0.9916, 0.0059, 0.0887], ["In", 0.2542, 0.25, 0.0851], ["In", 0.998, 0.5035, 0.0878], ["In", 0.2499, 0.7485, 0.0887], ["In", 0.4972, 0.0043, 0.0874], ["In", 0.7501, 0.2495, 0.088], ["In", 0.4986, 0.4989, 0.0879], ["In", 0.7525, 0.7473, 0.0878], ["As", 0.1259, 0.3838, 0.0431], ["As", 0.3754, 0.1189, 0.0391], ["As", 0.1136, 0.8723, 0.0495], ["As", 0.3735, 0.6243, 0.0455], ["As", 0.6145, 0.3603, 0.0431], ["As", 0.8611, 0.1183, 0.0415], ["As", 0.6219, 0.8732, 0.0452], ["As", 0.8857, 0.6365, 0.0424], ["In", 0.0163, 0.2275, 0.0081], ["In", 0.2309, 0.9853, 0.0011], ["In", 0.0178, 0.7743, 0.9911], ["In", 0.2418, 0.5186, 0.9967], ["In", 0.5201, 0.2161, 0.9925], ["In", 0.7387, 0.9805, 0.9951], ["In", 0.4742, 0.7747, 0.0039], ["In", 0.7479, 0.4992, 0.0137], ["Ga", 0.8981, 0.0569, 0.8103], ["Ga", 0.7896, 0.8098, 0.5819], ["O", 0.0513, 0.7645, 0.7782], ["O", 0.007, 0.3225, 0.6294], ["O", 0.0921, 0.6943, 0.6233], ["O", 0.861, 0.7344, 0.4885], ["O", 0.1445, 0.4913, 0.6778], ["O", 0.2007, 0.1095, 0.7097], ["O", 0.8771, 0.9089, 0.9704], ["O", 0.8074, 0.8442, 0.7472], ["Ga", 0.5206, 0.8118, 0.6529], ["O", 0.6518, 0.2789, 0.8518], ["O", 0.8559, 0.7729, 0.6305], ["Ba", 0.6232, 0.9336, 0.7612], ["Ba", 0.66, 0.4999, 0.7404], ["Ga", 0.797, 0.4775, 0.6489], ["O", 0.6195, 0.0781, 0.6585], ["O", 0.1492, 0.64, 0.4677], ["Ga", 0.0315, 0.1676, 0.5856], ["Ga", 0.4715, 0.0753, 0.6703], ["O", 0.2132, 0.3907, 0.8198], ["Ga", 0.98, 0.9295, 0.5253], ["Ba", 0.3943, 0.8201, 0.848], ["Ba", 0.1516, 0.5299, 0.8871], ["O", 0.5471, 0.1509, 0.7858], ["Ga", 0.3919, 0.9419, 0.5066], ["Ga", 0.2426, 0.3388, 0.5403], ["O", 0.4358, 0.469, 0.6594], ["Ga", 0.7565, 0.8451, 0.6624], ["Ga", 0.121, 0.6201, 0.5784], ["O", 0.397, 0.5756, 0.4932], ["O", 0.0995, 0.528, 0.7511], ["O", 0.7787, 0.9664, 0.815], ["Ga", 0.0815, 0.1124, 0.7438], ["Ba", 0.3372, 0.1828, 0.7626], ["Ga", 0.7501, 0.1927, 0.8771], ["O", 0.0249, 0.5882, 0.8297], ["O", 0.2556, 0.9888, 0.5238], ["Ga", 0.0879, 0.3064, 0.8223], ["O", 0.5622, 0.5112, 0.5853], ["O", 0.1295, 0.2407, 0.5529], ["O", 0.8928, 0.5403, 0.6164], ["Ba", 0.9667, 0.4184, 0.5476], ["Ba", 0.8681, 0.7601, 0.8101], ["Ga", 0.2526, 0.574, 0.5037], ["O", 0.7251, 0.3239, 0.7695], ["O", 0.8319, 0.9715, 0.6772], ["Ga", 0.224, 0.475, 0.723], ["Ga", 0.7317, 0.9355, 0.8637], ["O", 0.6162, 0.84, 0.8612], ["O", 0.157, 0.4777, 0.5902], ["O", 0.7083, 0.7191, 0.5536], ["Ga", 0.7121, 0.3815, 0.4982], ["Ga", 0.6128, 0.0117, 0.6098], ["Ga", 0.3483, 0.3697, 0.8399], ["Ga", 0.8254, 0.8195, 0.9299], ["O", 0.358, 0.1113, 0.5863], ["Ga", 0.3248, 0.6981, 0.7598], ["O", 0.9562, 0.5374, 0.4843], ["O", 0.8222, 0.3113, 0.4745], ["O", 0.954, 0.4899, 0.9141], ["O", 0.0591, 0.316, 0.8739], ["Ba", 0.6425, 0.4575, 0.8908], ["Ga", 0.3773, 0.3872, 0.9336], ["O", 0.6167, 0.0864, 0.9697], ["O", 0.9957, 0.6348, 0.5513], ["O", 0.4759, 0.0368, 0.4831], ["O", 0.3799, 0.5259, 0.9572], ["Ba", 0.7882, 0.1104, 0.5137], ["Ba", 0.0208, 0.0215, 0.9151], ["O", 0.4598, 0.9087, 0.5528], ["O", 0.3592, 0.3333, 0.5726], ["Ga", 0.8088, 0.3169, 0.8118], ["O", 0.7545, 0.6882, 0.9077], ["O", 0.3619, 0.4437, 0.8852], ["O", 0.3944, 0.2159, 0.851], ["Ga", 0.2378, 0.7743, 0.9524], ["O", 0.6584, 0.1433, 0.4547], ["Ga", 0.5477, 0.5444, 0.6365], ["O", 0.1839, 0.4444, 0.5105], ["O", 0.3377, 0.8567, 0.9814], ["Ga", 0.1728, 0.2304, 0.9443], ["O", 0.3057, 0.3497, 0.7209], ["Ba", 0.492, 0.6907, 0.5486], ["O", 0.5202, 0.7199, 0.9507], ["Ga", 0.1315, 0.407, 0.6352], ["O", 0.0261, 0.2201, 0.7043], ["O", 0.2972, 0.7144, 0.9088], ["Ga", 0.9224, 0.497, 0.8086], ["Ga", 0.3433, 0.0983, 0.8805], ["O", 0.1595, 0.6575, 0.975], ["Ga", 0.9552, 0.6538, 0.6413], ["O", 0.7597, 0.4995, 0.5307], ["O", 0.2451, 0.8652, 0.5884], ["O", 0.4231, 0.214, 0.6578], ["O", 0.8456, 0.1831, 0.8343], ["Ga", 0.9488, 0.3396, 0.9087], ["Ba", 0.2889, 0.6497, 0.6554], ["O", 0.2576, 0.6685, 0.8056], ["O", 0.6721, 0.5406, 0.6667], ["O", 0.6872, 0.3034, 0.5447], ["O", 0.1263, 0.1794, 0.7944], ["Ga", 0.3703, 0.8851, 0.7225], ["Ga", 0.171, 0.1156, 0.5187], ["O", 0.053, 0.0491, 0.5472], ["O", 0.2241, 0.1366, 0.9091], ["O", 0.5702, 0.3988, 0.4853], ["Ba", 0.0482, 0.9051, 0.629], ["O", 0.7485, 0.507, 0.9565], ["O", 0.656, 0.6416, 0.4718], ["Ga", 0.8549, 0.5867, 0.9326], ["O", 0.9182, 0.9758, 0.4806], ["Ga", 0.77, 0.2248, 0.6011], ["Ga", 0.9302, 0.2935, 0.6737], ["Ga", 0.1409, 0.1813, 0.6693], ["Ga", 0.3388, 0.238, 0.6125], ["O", 0.078, 0.8187, 0.5138], ["O", 0.1636, 0.9871, 0.7699], ["O", 0.2764, 0.0066, 0.8442], ["Ga", 0.4285, 0.3473, 0.6893], ["O", 0.8002, 0.4542, 0.8361], ["O", 0.3234, 0.8098, 0.4927], ["O", 0.2845, 0.2291, 0.5016], ["O", 0.8186, 0.2033, 0.6538], ["O", 0.4688, 0.3781, 0.8091], ["Ga", 0.5823, 0.0128, 0.9245], ["O", 0.3924, 0.8157, 0.678], ["Ga", 0.5289, 0.2475, 0.8253], ["O", 0.4927, 0.3, 0.9426], ["O", 0.8615, 0.889, 0.8851], ["Ga", 0.1501, 0.0383, 0.8192], ["O", 0.4974, 0.6869, 0.6256], ["O", 0.3307, 0.5826, 0.7279], ["Ga", 0.7601, 0.6422, 0.5129], ["O", 0.1249, 0.1216, 0.4662], ["O", 0.6706, 0.1189, 0.5814], ["O", 0.4492, 0.0088, 0.9019], ["O", 0.8124, 0.2811, 0.9114], ["O", 0.8763, 0.4262, 0.6929], ["Ga", 0.0055, 0.6772, 0.501], ["O", 0.223, 0.2848, 0.6423], ["O", 0.13, 0.8802, 0.9554], ["O", 0.1457, 0.1286, 0.9849], ["O", 0.7431, 0.3714, 0.614], ["Ga", 0.8997, 0.9374, 0.7259], ["O", 0.6674, 0.8841, 0.9365], ["O", 0.2392, 0.362, 0.9541], ["Ga", 0.1174, 0.6338, 0.7908], ["Ga", 0.1163, 0.8605, 0.746], ["O", 0.7123, 0.1099, 0.7316], ["O", 0.6818, 0.8798, 0.6136], ["O", 0.4294, 0.8104, 0.7659], ["Ga", 0.9633, 0.5413, 0.7227], ["O", 0.4726, 0.962, 0.6292], ["O", 0.9617, 0.3534, 0.7971], ["O", 0.8811, 0.9128, 0.5641], ["O", 0.869, 0.5612, 0.7644], ["O", 0.0162, 0.0132, 0.8398], ["O", 0.2421, 0.7998, 0.7285], ["O", 0.0355, 0.913, 0.7062], ["O", 0.5502, 0.3154, 0.7183], ["O", 0.9417, 0.0578, 0.7587], ["O", 0.9316, 0.7114, 0.9453], ["Ga", 0.3586, 0.9638, 0.5877], ["Ba", 0.4926, 0.2163, 0.5265], ["Ga", 0.6129, 0.7501, 0.9064], ["O", 0.5193, 0.6421, 0.8831], ["Ga", 0.4206, 0.6333, 0.9228], ["Ga", 0.6766, 0.4338, 0.5714], ["O", 0.9481, 0.6577, 0.6924], ["O", 0.0204, 0.2593, 0.948], ["O", 0.6317, 0.8204, 0.688], ["O", 0.4348, 0.0213, 0.7174], ["Ga", 0.7505, 0.0999, 0.6826], ["O", 0.8924, 0.2071, 0.5717], ["Ga", 0.2176, 0.829, 0.5361], ["O", 0.0852, 0.1038, 0.6287], ["O", 0.6872, 0.0629, 0.8887], ["O", 0.2365, 0.6697, 0.5471], ["Ga", 0.6305, 0.2241, 0.7492]]}, "structure_after_r2scan": {"lattice_angstrom": [[12.219, 0.0, 0.0], [0.0, 12.219, 0.0], [0.0, 0.0, 34.859]], "sites_fractional": [["In", 0.0004, 0.0144, 0.4396], ["In", 0.2241, 0.2218, 0.4443], ["In", 0.035, 0.5188, 0.4375], ["In", 0.2521, 0.7511, 0.4379], ["In", 0.5309, 0.0391, 0.4309], ["In", 0.74, 0.2529, 0.4248], ["In", 0.5, 0.5318, 0.4557], ["In", 0.7494, 0.7283, 0.4377], ["As", 0.1355, 0.3712, 0.3975], ["As", 0.3707, 0.1359, 0.3942], ["As", 0.1245, 0.8814, 0.3973], ["As", 0.3874, 0.6287, 0.3978], ["As", 0.6134, 0.3985, 0.3942], ["As", 0.8813, 0.1272, 0.3909], ["As", 0.6335, 0.8747, 0.3974], ["As", 0.8846, 0.621, 0.3927], ["In", 0.0055, 0.2559, 0.35], ["In", 0.2519, 0.0022, 0.3513], ["In", 0.0023, 0.7548, 0.3508], ["In", 0.2584, 0.5039, 0.3524], ["In", 0.5043, 0.26, 0.351], ["In", 0.7528, 0.9993, 0.3503], ["In", 0.5048, 0.7535, 0.3514], ["In", 0.7506, 0.4998, 0.3499], ["As", 0.125, 0.125, 0.3067], ["As", 0.375, 0.375, 0.3067], ["As", 0.125, 0.625, 0.3067], ["As", 0.375, 0.875, 0.3067], ["As", 0.625, 0.125, 0.3067], ["As", 0.875, 0.375, 0.3067], ["As", 0.625, 0.625, 0.3067], ["As", 0.875, 0.875, 0.3067], ["In", 0.0, 0.0, 0.2629], ["In", 0.25, 0.25, 0.2629], ["In", 0.0, 0.5, 0.2629], ["In", 0.25, 0.75, 0.2629], ["In", 0.5, 0.0, 0.2629], ["In", 0.75, 0.25, 0.2629], ["In", 0.5, 0.5, 0.2629], ["In", 0.75, 0.75, 0.2629], ["As", 0.125, 0.375, 0.2191], ["As", 0.375, 0.125, 0.2191], ["As", 0.125, 0.875, 0.2191], ["As", 0.375, 0.625, 0.2191], ["As", 0.625, 0.375, 0.2191], ["As", 0.875, 0.125, 0.2191], ["As", 0.625, 0.875, 0.2191], ["As", 0.875, 0.625, 0.2191], ["In", 0.0, 0.25, 0.1753], ["In", 0.25, 0.0, 0.1753], ["In", 0.0, 0.75, 0.1753], ["In", 0.25, 0.5, 0.1753], ["In", 0.5, 0.25, 0.1753], ["In", 0.75, 0.0, 0.1753], ["In", 0.5, 0.75, 0.1753], ["In", 0.75, 0.5, 0.1753], ["As", 0.125, 0.125, 0.1314], ["As", 0.375, 0.375, 0.1314], ["As", 0.125, 0.625, 0.1314], ["As", 0.375, 0.875, 0.1314], ["As", 0.625, 0.125, 0.1314], ["As", 0.875, 0.375, 0.1314], ["As", 0.625, 0.625, 0.1314], ["As", 0.875, 0.875, 0.1314], ["In", 0.9907, 0.006, 0.0875], ["In", 0.2535, 0.2496, 0.0845], ["In", 0.9985, 0.5032, 0.0876], ["In", 0.2492, 0.7488, 0.0883], ["In", 0.4966, 0.0049, 0.0865], ["In", 0.7506, 0.2473, 0.087], ["In", 0.4987, 0.4983, 0.0875], ["In", 0.7521, 0.7478, 0.0874], ["As", 0.1236, 0.3812, 0.0422], ["As", 0.3725, 0.1173, 0.0376], ["As", 0.1102, 0.8685, 0.0487], ["As", 0.3702, 0.6208, 0.0448], ["As", 0.611, 0.3568, 0.0422], ["As", 0.8553, 0.1121, 0.0392], ["As", 0.6189, 0.8707, 0.0442], ["As", 0.8864, 0.6381, 0.0417], ["In", 0.0098, 0.226, 0.0074], ["In", 0.2262, 0.9821, 0.0001], ["In", 0.0143, 0.771, 0.9892], ["In", 0.2375, 0.5155, 0.9958], ["In", 0.517, 0.2141, 0.9901], ["In", 0.7285, 0.9714, 0.9906], ["In", 0.4702, 0.7709, 0.0031], ["In", 0.7487, 0.4957, 0.0158], ["Ga", 0.8864, 0.0508, 0.8086], ["Ga", 0.7543, 0.8055, 0.5887], ["O", 0.0397, 0.7583, 0.7731], ["O", 0.988, 0.3173, 0.6292], ["O", 0.0676, 0.6883, 0.6254], ["O", 0.8291, 0.7337, 0.4924], ["O", 0.1306, 0.4914, 0.6758], ["O", 0.193, 0.1067, 0.7084], ["O", 0.87, 0.8967, 0.9685], ["O", 0.8043, 0.8381, 0.7348], ["Ga", 0.5295, 0.7939, 0.6515], ["O", 0.6231, 0.2708, 0.8576], ["O", 0.826, 0.7683, 0.6355], ["Ba", 0.6101, 0.929, 0.7612], ["Ba", 0.5862, 0.4824, 0.7426], ["Ga", 0.7738, 0.466, 0.6519], ["O", 0.5984, 0.0647, 0.6608], ["O", 0.1512, 0.632, 0.4624], ["Ga", 0.0114, 0.1645, 0.5864], ["Ga", 0.4481, 0.0709, 0.6704], ["O", 0.1992, 0.3928, 0.8179], ["Ga", 0.9519, 0.9254, 0.5284], ["Ba", 0.3865, 0.8176, 0.8479], ["Ba", 0.1422, 0.5301, 0.8856], ["O", 0.538, 0.1384, 0.7879], ["Ga", 0.3713, 0.9365, 0.5057], ["Ga", 0.2195, 0.335, 0.5393], ["O", 0.4149, 0.4598, 0.6627], ["Ga", 0.7635, 0.8175, 0.682], ["Ga", 0.0955, 0.6178, 0.5793], ["O", 0.3805, 0.5674, 0.4964], ["O", 0.0796, 0.5232, 0.7491], ["O", 0.7742, 0.9505, 0.8115], ["Ga", 0.0754, 0.1109, 0.7429], ["Ba", 0.3297, 0.1772, 0.7625], ["Ga", 0.7365, 0.1872, 0.8733], ["O", 0.0111, 0.5858, 0.8283], ["O", 0.2288, 0.9779, 0.5182], ["Ga", 0.0775, 0.3038, 0.8195], ["O", 0.5402, 0.4979, 0.5863], ["O", 0.1042, 0.2383, 0.5521], ["O", 0.8632, 0.5336, 0.6184], ["Ba", 0.944, 0.4131, 0.5459], ["Ba", 0.856, 0.7497, 0.8033], ["Ga", 0.2339, 0.5695, 0.5029], ["O", 0.6985, 0.3221, 0.768], ["O", 0.8205, 0.9677, 0.6751], ["Ga", 0.2045, 0.4698, 0.7214], ["Ga", 0.7274, 0.9232, 0.8615], ["O", 0.6122, 0.8275, 0.8589], ["O", 0.1311, 0.4739, 0.5888], ["O", 0.6787, 0.7129, 0.5583], ["Ga", 0.6915, 0.3779, 0.4982], ["Ga", 0.5842, 0.0065, 0.6106], ["Ga", 0.3343, 0.3666, 0.8376], ["Ga", 0.8252, 0.8066, 0.9277], ["O", 0.2984, 0.109, 0.58], ["Ga", 0.3123, 0.6932, 0.7595], ["O", 0.948, 0.5437, 0.4851], ["O", 0.8063, 0.3102, 0.4765], ["O", 0.9468, 0.4798, 0.9098], ["O", 0.0477, 0.3004, 0.8705], ["Ba", 0.6387, 0.4452, 0.8957], ["Ga", 0.3686, 0.3838, 0.9313], ["O", 0.6079, 0.0822, 0.9661], ["O", 0.9637, 0.633, 0.5559], ["O", 0.4613, 0.0299, 0.4837], ["O", 0.3727, 0.5217, 0.9552], ["Ba", 0.7597, 0.1045, 0.5147], ["Ba", 0.0091, 0.0206, 0.9152], ["O", 0.4336, 0.9083, 0.553], ["O", 0.3362, 0.3309, 0.5719], ["Ga", 0.8006, 0.3119, 0.8052], ["O", 0.7472, 0.6781, 0.9103], ["O", 0.3489, 0.4395, 0.8829], ["O", 0.3747, 0.2126, 0.8488], ["Ga", 0.2331, 0.7718, 0.9513], ["O", 0.6412, 0.1445, 0.4547], ["Ga", 0.5278, 0.5269, 0.6377], ["O", 0.1633, 0.4396, 0.5087], ["O", 0.3334, 0.853, 0.9803], ["Ga", 0.1673, 0.2239, 0.9444], ["O", 0.2814, 0.3416, 0.7209], ["Ba", 0.4634, 0.6867, 0.5523], ["O", 0.5132, 0.7153, 0.9494], ["Ga", 0.1111, 0.4045, 0.6342], ["O", 0.0135, 0.2139, 0.7043], ["O", 0.2912, 0.7116, 0.9072], ["Ga", 0.9078, 0.4912, 0.8098], ["Ga", 0.3313, 0.0931, 0.8788], ["O", 0.1567, 0.6552, 0.9742], ["Ga", 0.9288, 0.6477, 0.6417], ["O", 0.7364, 0.4966, 0.5311], ["O", 0.2209, 0.8594, 0.5864], ["O", 0.4008, 0.207, 0.6541], ["O", 0.8195, 0.176, 0.8276], ["Ga", 0.9418, 0.3291, 0.9064], ["Ba", 0.2724, 0.6551, 0.656], ["O", 0.2406, 0.6675, 0.8046], ["O", 0.646, 0.5191, 0.671], ["O", 0.6663, 0.2979, 0.5442], ["O", 0.1177, 0.1762, 0.7925], ["Ga", 0.3694, 0.875, 0.7195], ["Ga", 0.1521, 0.1097, 0.521], ["O", 0.0336, 0.0394, 0.5504], ["O", 0.2172, 0.1254, 0.9102], ["O", 0.5511, 0.3932, 0.4836], ["Ba", 0.0223, 0.9019, 0.6243], ["O", 0.7578, 0.492, 0.9584], ["O", 0.6332, 0.6409, 0.4729], ["Ga", 0.8555, 0.5769, 0.9327], ["O", 0.8959, 0.9728, 0.4829], ["Ga", 0.7514, 0.2171, 0.6027], ["Ga", 0.9148, 0.285, 0.6738], ["Ga", 0.1273, 0.1768, 0.6687], ["Ga", 0.3114, 0.2301, 0.6095], ["O", 0.0492, 0.8127, 0.515], ["O", 0.15, 0.9815, 0.7691], ["O", 0.2641, 0.0015, 0.8425], ["Ga", 0.3986, 0.3312, 0.6872], ["O", 0.7905, 0.4356, 0.8367], ["O", 0.3082, 0.8009, 0.4926], ["O", 0.2652, 0.2241, 0.5022], ["O", 0.8, 0.1975, 0.6551], ["O", 0.4533, 0.3679, 0.8051], ["Ga", 0.5754, 0.0082, 0.9207], ["O", 0.395, 0.8212, 0.6728], ["Ga", 0.5139, 0.2404, 0.8256], ["O", 0.4884, 0.3027, 0.9412], ["O", 0.8568, 0.8771, 0.8828], ["Ga", 0.1379, 0.0353, 0.8181], ["O", 0.4806, 0.669, 0.6285], ["O", 0.3148, 0.5748, 0.7288], ["Ga", 0.7272, 0.6422, 0.5163], ["O", 0.102, 0.1223, 0.4684], ["O", 0.6518, 0.1121, 0.5839], ["O", 0.4435, 0.0048, 0.8967], ["O", 0.8092, 0.2629, 0.9089], ["O", 0.8622, 0.4159, 0.694], ["Ga", 0.9691, 0.6797, 0.5064], ["O", 0.2045, 0.284, 0.6421], ["O", 0.1245, 0.8774, 0.9539], ["O", 0.1394, 0.126, 0.9857], ["O", 0.7212, 0.3624, 0.6152], ["Ga", 0.8987, 0.9483, 0.7217], ["O", 0.6589, 0.8802, 0.9343], ["O", 0.2345, 0.3546, 0.9534], ["Ga", 0.1025, 0.6275, 0.7883], ["Ga", 0.1104, 0.8565, 0.7429], ["O", 0.7029, 0.102, 0.7318], ["O", 0.6292, 0.8644, 0.6148], ["O", 0.4234, 0.7986, 0.7638], ["Ga", 0.9365, 0.5334, 0.7233], ["O", 0.4372, 0.9869, 0.6256], ["O", 0.9512, 0.3505, 0.7935], ["O", 0.8519, 0.9014, 0.5673], ["O", 0.8503, 0.5567, 0.7664], ["O", 0.0037, 0.0171, 0.8395], ["O", 0.2377, 0.7956, 0.7256], ["O", 0.0316, 0.9106, 0.7028], ["O", 0.5139, 0.287, 0.7195], ["O", 0.9335, 0.0554, 0.7575], ["O", 0.9354, 0.7011, 0.9422], ["Ga", 0.3298, 0.9646, 0.5867], ["Ba", 0.4712, 0.2168, 0.5242], ["Ga", 0.6073, 0.7424, 0.9057], ["O", 0.5142, 0.6333, 0.8823], ["Ga", 0.4137, 0.629, 0.9213], ["Ga", 0.6581, 0.4259, 0.5722], ["O", 0.9101, 0.65, 0.6931], ["O", 0.0153, 0.2556, 0.9468], ["O", 0.6205, 0.8014, 0.6929], ["O", 0.423, 0.016, 0.7186], ["Ga", 0.7318, 0.089, 0.6816], ["O", 0.8713, 0.1995, 0.5722], ["Ga", 0.1946, 0.8237, 0.534], ["O", 0.0641, 0.1001, 0.6297], ["O", 0.683, 0.0522, 0.8848], ["O", 0.2069, 0.665, 0.5458], ["Ga", 0.6139, 0.211, 0.7491]]}, "definitions": "The barrier for holes is the channel's valence edge less the insulator's, and that for electrons is the insulator's conduction edge less the channel's. By our own rule, the glass's valence edge passes over one filled level for every 20 anions, which in oxides usually puts it 0.2 to 0.7 eV under the highest, and with nitrogen can put it further. Its conduction edge passes over up to as many empty levels that are spread over fewer than ten atoms.", "run_times": ["r²SCAN and HSE06 on the channel's crystal in our DFT code (8 atoms): 52 s on 16 vCPUs (AMD EPYC).", "melt, quench and vibrations of the glass with PET-MAD, 6 runs (120 atoms): 3,152 to 3,788 s each on 4 vCPUs (AMD EPYC).", "r²SCAN relaxation of the glass in our DFT code, 6 runs (120 atoms): 149 to 359 s each on 16 vCPUs (AMD EPYC, Intel Xeon).", "levels of the glass in our DFT code, once with HSE06 and twice with dielectric-dependent PBE0, 6 runs (120 atoms): 638 to 906 s each on 16 vCPUs (AMD EPYC, Intel Xeon).", "melt and quench of the insulator on the channel with PET-MAD, 10 runs (268 atoms): 581 to 1,419 s each on 16 vCPUs (AMD EPYC, Intel Xeon).", "r²SCAN relaxation of the stack in our DFT code, 10 runs (268 atoms): 473 to 859 s each on 16 vCPUs (Intel Xeon)."]}